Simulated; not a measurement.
{"formula": "SiS2", "space_group": "P2_1/c", "property": "point defect", "of": {"defect": "Cl on S's site", "site": ["S", "4e", 0.2521, 0.1412, 0.4903]}, "method": {"name": "DD-RSH-CAM supercell at one k-point, with the atoms held where r²SCAN+rVV10 left them after a search in PBEsol, and corrected for its size", "program": "VASP 6.6.1, with our DFT code for the band gap and the permittivities, and pydefect 0.10.1 for the correction", "known_error": "Seventeen donors' levels were 0.19 eV from measured ones on average, but the six deeper than 0.1 eV were 0.4 off and the worst 1.7."}, "notes": ["Charges from +1 to −1 were calculated, in a supercell of 48 atoms whose images lie 10.8 Å apart. There, at one mean-value k-point, away from Γ, VASP relaxed eleven defect structures with PBEsol, and then, with r²SCAN+rVV10, the best at each charge that the defect held. A relaxation stops, often at its first step in the second functional, once it is predicted to gain under 4 meV more in the first or 8 meV in the second, and that gain is counted. One that runs out of steps may have up to 50 meV left. The size correction (after Kumagai and Oba) uses a static permittivity of 4.1 to 6.7 by axis. Of two sites it is on the one that is lowest at a charge of +1, by 0.07 eV in PBEsol. Its other charges were started only there, and on another site its levels may differ.", "Only the nearest neighbours are listed, so longer bonds may be left out.", "The remaining notes are on the crystal's structure and ground state.", "The gap in r²SCAN+rVV10 is typically 20 to 30% too narrow, by our tests."], "values": {"host_band_gap_eV": 4.95, "stable_charges": [1, -1], "further_charges_may_be_stable": true, "transition_levels": [{"charges": "+1/-1", "above_valence_band_eV": 3.1, "below_conduction_band_eV": 1.85}]}, "structure": {"cell": {"a": 6.192, "b": 7.814, "c": 5.843, "beta": 103.78}, "sites": [["Si", "4e", 0.1223, 0.1352, 0.1171], ["S", "4e", 0.2286, 0.6065, 0.5115], ["S", "4e", 0.2521, 0.1412, 0.4903]], "relaxed_in": "r²SCAN+rVV10", "starting_structure": "a calculated one from the Materials Project"}, "ground_state": {"method": "r²SCAN+rVV10", "program": "our DFT code", "energy_above_hull_meV_per_atom": 0, "magnetic_order": "none"}, "notes_on_the_results": {"notes": ["VASP then ran DD-RSH-CAM on three of the defect's structures and on the perfect cell, with the atoms held. Those are the states that were stable in r²SCAN or might become so, and the hybrid hasn't tested any other charge. The valence-band top is the perfect cell's highest level, moved by r²SCAN's step from its k-point to the true top, and the gap of 5.0 eV is DD-RSH-CAM's by our DFT code. DD-RSH-CAM's share of exact exchange falls from 100% at short range to 23% at long range, which is the inverse of the crystal's electronic permittivity, and is half way between at 0.4 Å.", "As the Fermi level rises through the gap, the defect's charge goes from +1 to −1. (+1/−1) lies 3.10 eV above the valence-band top and 1.85 eV below the conduction-band bottom. It takes more than one electron at once, but there the charge 0 lies 0.06 eV higher, so near that a negative U isn't shown.", "Counting from the valence-band top, the study from r²SCAN+rVV10's energies, in HSE06's gap of 4.1 eV, has (+1/−1) at 2.55 eV. That puts (+1/−1) 1.53 eV below HSE06's conduction-band bottom.", "At a charge of +1, it has 2 Si at 2.25 Å, where S had 2 Si at 2.13 Å. At a charge of −1, it has 1 Si at 2.04 Å, where S had 2 Si at 2.13 Å (of which 1 Si is now 3.83 Å away), and one Si atom has moved 1.6 Å away from the defect's site."]}, "run_times": {"this_property": ["Our DFT code, r²SCAN DFPT permittivity and Born charges with their ground state (12 atoms, 36 k-points, further k-points of its own for the field's response): 23 s on 4 vCPUs (AMD EPYC 9R45).", "Our DFT code, RPA@r²SCAN dielectric matrix at one q-point with its ground state (12 atoms, 3 k-points, 1,146 empty bands, 150 eV screening cutoff): 27 s on 16 vCPUs (Intel Xeon).", "Our DFT code, DD-RSH-CAM single point (12 atoms, 20 k-points): 23 s on 16 vCPUs (AMD EPYC).", "Our DFT code, DD-RSH-CAM's screened stand-in single point with band energies (12 atoms, 20 k-points, bands at 5 k-points): 2.2 min on 16 vCPUs (Intel Xeon).", "Our DFT code, r²SCAN single point, 2 runs (12 atoms): 7 s (36 k-points) and 8 s (150 k-points) on 4 vCPUs.", "Our DFT code, r²SCAN single point with band energies, 3 runs (12 atoms): from 8 s (36 k-points, bands at 20 k-points) to 20 s (36 k-points, bands at 109 k-points) on 4 vCPUs (Intel Xeon), summing to 38 s.", "Our DFT code, HSE06 single point with band energies (12 atoms, 20 k-points, bands at 5 k-points): 48 s on 16 vCPUs (AMD EPYC).", "Our DFT code, r²SCAN DFPT Γ-point phonons, permittivity and Born charges with their ground state (12 atoms, 36 k-points, further k-points of its own for the field's response): 50 s on 4 vCPUs (Intel Xeon 6975P-C).", "pydefect, finite-size charge corrections, 12 runs: 1 to 2 s each on 4 vCPUs (AMD EPYC), summing to 22 s.", "Its runs, timed or not, include those on the perfect crystal, and the semilocal search for the defect's structures."]}}